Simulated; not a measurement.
{"formula": "NbNiB2", "space_group": "Pnma", "property": "Raman spectrum", "method": {"name": "harmonic modes at Γ, from force constants by perturbation theory in r²SCAN", "program": "The DFT code, with our own scripts for the modes and their symmetries", "known_error": "In our tests on 8 metals, half of 23 measured Raman lines were met within 2.1%, but three were 13 to 15% off."}, "notes": ["Only a few kinds of bond are examined in naming a mode's motion, so it may also stretch others.", "The lines' areas aren't calculated.", "The k-points can move a metal's low modes far: in our tests a denser mesh raised one by half in one metal, and made a large imaginary one real in another."], "caution": "Some of these results are doubtful; see the notes after them.", "structure": {"cell": {"a": 5.997, "b": 3.125, "c": 8.159}, "sites": [["Nb", "4c", 0.1321, 0.25, 0.1326], ["Ni", "4c", 0.4997, 0.25, 0.885], ["B", "4c", 0.1724, 0.25, 0.8314], ["B", "4c", 0.2391, 0.25, 0.4233]], "relaxed_in": "r²SCAN", "starting_structure": "a calculated one from the Materials Project"}, "values": {"lines_allowed_by_symmetry": 24, "strongest_line_cm-1": null, "strongest_line_percent_of_area": null, "strongest_line_efficiency_1e-9_per_cm_per_sr": null, "total_efficiency_1e-9_per_cm_per_sr": null, "lines": [{"frequency_cm-1": 142, "symmetry": "Ag", "kinetic_energy_and_motion": "Nb 58%, Ni 36%"}, {"frequency_cm-1": 180, "symmetry": "B2g", "kinetic_energy_and_motion": "Nb 88%"}, {"frequency_cm-1": 192, "symmetry": "B1g", "kinetic_energy_and_motion": "Nb 78%, Ni 19%"}, {"frequency_cm-1": 209, "symmetry": "B3g", "kinetic_energy_and_motion": "Nb 77%, Ni 21%"}, {"frequency_cm-1": 210, "symmetry": "Ag", "kinetic_energy_and_motion": "Nb 90%"}, {"frequency_cm-1": 235, "symmetry": "B2g", "kinetic_energy_and_motion": "Nb 73%, Ni 26%"}, {"frequency_cm-1": 252, "symmetry": "Ag", "kinetic_energy_and_motion": "Ni 57%, Nb 41%"}, {"frequency_cm-1": 253, "symmetry": "B1g", "kinetic_energy_and_motion": "Ni 80%, Nb 20%"}, {"frequency_cm-1": 256, "symmetry": "B3g", "kinetic_energy_and_motion": "Ni 78%, Nb 22%"}, {"frequency_cm-1": 266, "symmetry": "B2g", "kinetic_energy_and_motion": "Ni 70%, Nb 27%"}, {"frequency_cm-1": 299, "symmetry": "Ag", "kinetic_energy_and_motion": "Ni 90%"}, {"frequency_cm-1": 308, "symmetry": "B2g", "kinetic_energy_and_motion": "Ni 90%"}, {"frequency_cm-1": 425, "symmetry": "B1g", "kinetic_energy_and_motion": "B 97%"}, {"frequency_cm-1": 431, "symmetry": "B3g", "kinetic_energy_and_motion": "B 99%"}, {"frequency_cm-1": 496, "symmetry": "Ag", "kinetic_energy_and_motion": "B 88%"}, {"frequency_cm-1": 535, "symmetry": "B2g", "kinetic_energy_and_motion": "B 98%"}, {"frequency_cm-1": 535, "symmetry": "B2g", "kinetic_energy_and_motion": "B 99%"}, {"frequency_cm-1": 541, "symmetry": "Ag", "kinetic_energy_and_motion": "B 98%"}, {"frequency_cm-1": 579, "symmetry": "Ag", "kinetic_energy_and_motion": "B 94%"}, {"frequency_cm-1": 582, "symmetry": "B2g", "kinetic_energy_and_motion": "B 97%"}, {"frequency_cm-1": 706, "symmetry": "Ag", "kinetic_energy_and_motion": "B 97%"}, {"frequency_cm-1": 707, "symmetry": "B2g", "kinetic_energy_and_motion": "B 98%"}, {"frequency_cm-1": 726, "symmetry": "B3g", "kinetic_energy_and_motion": "B 100%; stretches B–B"}, {"frequency_cm-1": 738, "symmetry": "B1g", "kinetic_energy_and_motion": "B 100%; stretches B–B"}], "optical_modes_by_where_symmetry_allows_them": {"Raman": "8Ag + 4B1g + 8B2g + 4B3g", "infrared": "7B1u + 3B2u + 7B3u", "neither Raman nor infrared": "4Au"}}, "ground_state": {"method": "r²SCAN", "program": "dft", "energy_above_hull_meV_per_atom": 0, "magnetic_order": "none"}, "notes_on_the_results": {"notes": ["In r²SCAN the crystal has no gap, so any laser would be in resonance.", "A separate calculation of its harmonic spectrum, by frozen waves, found no imaginary mode at its own wavevectors."]}, "run_times": {"this_property": ["r²SCAN DFPT Γ-point phonons with their ground state (16 atoms, 600 k-points): 60 min on 16 vCPUs (Intel Xeon)."]}}